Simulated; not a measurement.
{"material": "amorphous Sc₀.₆Hf₀.₄O₁.₇ on 4H-SiC", "family": "amorphous insulators on GaN and silicon carbide", "design": {"channel": "4H-SiC", "host": "Sc", "guest": "Hf", "share": 0.4, "nitrogen": 0}, "what": "one periodic stack of partly crystallised Sc₀.₆Hf₀.₄O₁.₇ and 4H-SiC(0001), with two interfaces", "formula": "Hf15Sc22C120H24O75Si120", "method": "Quenched from the melt with the learned potential PET-MAD, and partly relaxed in r²SCAN with the channel's inner planes held. The barriers use this stack's line-up, HSE06 edges for the channel, and dielectric-dependent PBE0 edges for the vibrating glass. The channel is two mirrored halves, whose backs are capped with hydrogen and face each other across a gap.", "check_against_measurements": {"summary": "Barriers for holes were compared with 18 photoemission values from three groups, mostly of simple oxides on GaN. A change of insulator within one group's values was 0.63 eV off, against 1.03 eV for predicting no change, but among the metal oxides alone it was hardly better than predicting no change. Barriers for electrons failed the same check (1.6 eV off, no better than no change), and oxynitrides, the interface's own dipole and the other properties are unchecked.", "properties": {"barrier for holes": {"bar": "missed, with an error in a change of 0.63 eV, where 0.5 was allowed and predicting no change gives 1.03", "least_change_taken_as_resolved": "0.65 eV"}}, "failed": {"barrier for electrons": "an error in a change of 1.63 eV, against a bar of 0.50 and 1.60 for predicting no change"}}, "known_limit": "Against 12 measured cases on GaN and SiC, ten of this method's conduction edges were within about 0.8 eV, as often high as low. MgO's was about 3 eV too low, and that of an oxide of Al and Ti 1.5 eV too high. So a change in the barrier for electrons between insulators was no better than predicting none.", "caveats": ["By our own rule, a cell is partly crystallised if its cations' strongest Bragg peak is over half a perfect crystal's. Glassy ones have 0.15 to 0.4 of it, and some lie between.", "The hybrid's gaps of these glasses can miss those of real films by about 2 eV either way. Silica's is 9.9 eV against a measured 8.9 (Afanas'ev and Stesmans, 2000), and MgO's barriers on GaN are 2.3 eV for holes and 0.1 for electrons, against a measured 1.2 and 2.8 (Supardan and colleagues, 2019)."], "quench_ps": 13.8, "partly_crystallised": true, "strongest_bragg_peak_of_the_cations": 0.579, "barriers_ev": {"electrons": 0.575, "holes": 2.392}, "r2scan_gap_at_one_k_point_ev": 2.741, "largest_force_left_ev_angstrom": 0.363, "structure_from_learned_potential": {"lattice_angstrom": [[9.228, 5.328, 0.0], [-9.228, 5.328, 0.0], [0.0, 0.0, 43.859]], "sites_fractional": [["Si", 0.9932, 0.4963, 0.6259], ["Si", 0.1644, 0.8296, 0.6254], ["Si", 0.0017, 0.0049, 0.6261], ["Si", 0.1673, 0.3353, 0.623], ["Si", 0.331, 0.6636, 0.6259], ["Si", 0.3321, 0.1663, 0.6255], ["Si", 0.5017, 0.5039, 0.6237], ["Si", 0.6669, 0.8329, 0.6254], ["Si", 0.4983, 0.9969, 0.6259], ["Si", 0.6634, 0.3341, 0.6253], ["Si", 0.8327, 0.6667, 0.6243], ["Si", 0.8318, 0.1672, 0.6246], ["C", 0.1638, 0.663, 0.6114], ["C", 0.3323, 0.9981, 0.6113], ["C", 0.1666, 0.1674, 0.6105], ["C", 0.3337, 0.5012, 0.6099], ["C", 0.4989, 0.8313, 0.6116], ["C", 0.4982, 0.3339, 0.6108], ["C", 0.6679, 0.6691, 0.6098], ["C", 0.8331, 0.0004, 0.6113], ["C", 0.6642, 0.1662, 0.6113], ["C", 0.8302, 0.4991, 0.6104], ["C", 0.0004, 0.8362, 0.6115], ["C", 0.9982, 0.3329, 0.6103], ["Si", 0.1661, 0.6658, 0.568], ["Si", 0.3332, 0.9995, 0.5679], ["Si", 0.1666, 0.1664, 0.5674], ["Si", 0.3334, 0.5005, 0.5672], ["Si", 0.4996, 0.8329, 0.5679], ["Si", 0.4997, 0.3333, 0.5676], ["Si", 0.667, 0.6673, 0.5672], ["Si", 0.8334, 0.9999, 0.5678], ["Si", 0.666, 0.1665, 0.5678], ["Si", 0.8327, 0.4997, 0.5675], ["Si", 0.0002, 0.8342, 0.5679], ["Si", 0.9994, 0.3334, 0.5674], ["C", 0.1667, 0.5, 0.5532], ["C", 0.3333, 0.8333, 0.5532], ["C", 0.1667, 1.0, 0.5532], ["C", 0.3333, 0.3333, 0.5532], ["C", 0.5, 0.6667, 0.5532], ["C", 0.5, 0.1667, 0.5532], ["C", 0.6667, 0.5, 0.5532], ["C", 0.8333, 0.8333, 0.5532], ["C", 0.6667, 1.0, 0.5532], ["C", 0.8333, 0.3333, 0.5532], ["C", 0.0, 0.6667, 0.5532], ["C", 0.0, 0.1667, 0.5532], ["Si", 0.1667, 0.5, 0.51], ["Si", 0.3333, 0.8333, 0.51], ["Si", 0.1667, 1.0, 0.51], ["Si", 0.3333, 0.3333, 0.51], ["Si", 0.5, 0.6667, 0.51], ["Si", 0.5, 0.1667, 0.51], ["Si", 0.6667, 0.5, 0.51], ["Si", 0.8333, 0.8333, 0.51], ["Si", 0.6667, 1.0, 0.51], ["Si", 0.8333, 0.3333, 0.51], ["Si", 0.0, 0.6667, 0.51], ["Si", 0.0, 0.1667, 0.51], ["C", 0.1667, 0.6667, 0.4956], ["C", 0.3333, 0.0, 0.4956], ["C", 0.1667, 0.1667, 0.4956], ["C", 0.3333, 0.5, 0.4956], ["C", 0.5, 0.8333, 0.4956], ["C", 0.5, 0.3333, 0.4956], ["C", 0.6667, 0.6667, 0.4956], ["C", 0.8333, 0.0, 0.4956], ["C", 0.6667, 0.1667, 0.4956], ["C", 0.8333, 0.5, 0.4956], ["C", 0.0, 0.8333, 0.4956], ["C", 0.0, 0.3333, 0.4956], ["Si", 0.1667, 0.6667, 0.4526], ["Si", 0.3333, 0.0, 0.4526], ["Si", 0.1667, 0.1667, 0.4526], ["Si", 0.3333, 0.5, 0.4526], ["Si", 0.5, 0.8333, 0.4526], ["Si", 0.5, 0.3333, 0.4526], ["Si", 0.6667, 0.6667, 0.4526], ["Si", 0.8333, 0.0, 0.4526], ["Si", 0.6667, 0.1667, 0.4526], ["Si", 0.8333, 0.5, 0.4526], ["Si", 0.0, 0.8333, 0.4526], ["Si", 0.0, 0.3333, 0.4526], ["C", 1.0, 0.5, 0.4384], ["C", 0.1667, 0.8333, 0.4384], ["C", 0.0, 0.0, 0.4384], ["C", 0.1667, 0.3333, 0.4384], ["C", 0.3333, 0.6667, 0.4384], ["C", 0.3333, 0.1667, 0.4384], ["C", 0.5, 0.5, 0.4384], ["C", 0.6667, 0.8333, 0.4384], ["C", 0.5, 1.0, 0.4384], ["C", 0.6667, 0.3333, 0.4384], ["C", 0.8333, 0.6667, 0.4384], ["C", 0.8333, 0.1667, 0.4384], ["Si", 1.0, 0.5, 0.3952], ["Si", 0.1667, 0.8333, 0.3952], ["Si", 0.0, 0.0, 0.3952], ["Si", 0.1667, 0.3333, 0.3952], ["Si", 0.3333, 0.6667, 0.3952], ["Si", 0.3333, 0.1667, 0.3952], ["Si", 0.5, 0.5, 0.3952], ["Si", 0.6667, 0.8333, 0.3952], ["Si", 0.5, 1.0, 0.3952], ["Si", 0.6667, 0.3333, 0.3952], ["Si", 0.8333, 0.6667, 0.3952], ["Si", 0.8333, 0.1667, 0.3952], ["C", 0.1667, 0.6667, 0.3808], ["C", 0.3333, 0.0, 0.3808], ["C", 0.1667, 0.1667, 0.3808], ["C", 0.3333, 0.5, 0.3808], ["C", 0.5, 0.8333, 0.3808], ["C", 0.5, 0.3333, 0.3808], ["C", 0.6667, 0.6667, 0.3808], ["C", 0.8333, 0.0, 0.3808], ["C", 0.6667, 0.1667, 0.3808], ["C", 0.8333, 0.5, 0.3808], ["C", 0.0, 0.8333, 0.3808], ["C", 0.0, 0.3333, 0.3808], ["H", 0.1667, 0.6667, 0.3564], ["H", 0.3333, 0.0, 0.3564], ["H", 0.1667, 0.1667, 0.3564], ["H", 0.3333, 0.5, 0.3564], ["H", 0.5, 0.8333, 0.3564], ["H", 0.5, 0.3333, 0.3564], ["H", 0.6667, 0.6667, 0.3564], ["H", 0.8333, 0.0, 0.3564], ["H", 0.6667, 0.1667, 0.3564], ["H", 0.8333, 0.5, 0.3564], ["H", 0.0, 0.8333, 0.3564], ["H", 0.0, 0.3333, 0.3564], ["Si", 0.0046, 0.5046, 0.0003], ["Si", 0.165, 0.8346, 0.0008], ["Si", 0.0021, 0.0036, 0.9986], ["Si", 0.1716, 0.3387, 0.0006], ["Si", 0.3346, 0.6701, 0.9993], ["Si", 0.3345, 0.1768, 0.0001], ["Si", 0.5056, 0.5079, 0.9995], ["Si", 0.6689, 0.8405, 0.9988], ["Si", 0.5022, 0.0036, 0.9996], ["Si", 0.6695, 0.3382, 0.998], ["Si", 0.8347, 0.671, 0.9984], ["Si", 0.8335, 0.1703, 0.0004], ["C", 0.1689, 0.6698, 0.015], ["C", 0.3346, 0.0055, 0.013], ["C", 0.1667, 0.17, 0.0144], ["C", 0.3375, 0.5048, 0.0142], ["C", 0.5017, 0.837, 0.0137], ["C", 0.5043, 0.3398, 0.0138], ["C", 0.6705, 0.6738, 0.0134], ["C", 0.8352, 0.004, 0.0137], ["C", 0.6673, 0.1711, 0.014], ["C", 0.8357, 0.5042, 0.0132], ["C", 0.999, 0.836, 0.0141], ["C", 0.0023, 0.3365, 0.014], ["Si", 0.1669, 0.667, 0.0576], ["Si", 0.3337, 0.0011, 0.0569], ["Si", 0.1664, 0.1669, 0.0574], ["Si", 0.3342, 0.5009, 0.0573], ["Si", 0.5004, 0.8339, 0.0571], ["Si", 0.5011, 0.3346, 0.057], ["Si", 0.6675, 0.6681, 0.0569], ["Si", 0.8336, 0.0003, 0.057], ["Si", 0.6666, 0.1676, 0.0572], ["Si", 0.8336, 0.5008, 0.0568], ["Si", 0.9993, 0.8334, 0.0571], ["Si", 0.0003, 0.3338, 0.0573], ["C", 0.1667, 0.5, 0.0716], ["C", 0.3333, 0.8333, 0.0716], ["C", 0.1667, 1.0, 0.0716], ["C", 0.3333, 0.3333, 0.0716], ["C", 0.5, 0.6667, 0.0716], ["C", 0.5, 0.1667, 0.0716], ["C", 0.6667, 0.5, 0.0716], ["C", 0.8333, 0.8333, 0.0716], ["C", 0.6667, 1.0, 0.0716], ["C", 0.8333, 0.3333, 0.0716], ["C", 0.0, 0.6667, 0.0716], ["C", 0.0, 0.1667, 0.0716], ["Si", 0.1667, 0.5, 0.1148], ["Si", 0.3333, 0.8333, 0.1148], ["Si", 0.1667, 1.0, 0.1148], ["Si", 0.3333, 0.3333, 0.1148], ["Si", 0.5, 0.6667, 0.1148], ["Si", 0.5, 0.1667, 0.1148], ["Si", 0.6667, 0.5, 0.1148], ["Si", 0.8333, 0.8333, 0.1148], ["Si", 0.6667, 1.0, 0.1148], ["Si", 0.8333, 0.3333, 0.1148], ["Si", 0.0, 0.6667, 0.1148], ["Si", 0.0, 0.1667, 0.1148], ["C", 0.1667, 0.6667, 0.1292], ["C", 0.3333, 0.0, 0.1292], ["C", 0.1667, 0.1667, 0.1292], ["C", 0.3333, 0.5, 0.1292], ["C", 0.5, 0.8333, 0.1292], ["C", 0.5, 0.3333, 0.1292], ["C", 0.6667, 0.6667, 0.1292], ["C", 0.8333, 0.0, 0.1292], ["C", 0.6667, 0.1667, 0.1292], ["C", 0.8333, 0.5, 0.1292], ["C", 0.0, 0.8333, 0.1292], ["C", 0.0, 0.3333, 0.1292], ["Si", 0.1667, 0.6667, 0.1722], ["Si", 0.3333, 0.0, 0.1722], ["Si", 0.1667, 0.1667, 0.1722], ["Si", 0.3333, 0.5, 0.1722], ["Si", 0.5, 0.8333, 0.1722], ["Si", 0.5, 0.3333, 0.1722], ["Si", 0.6667, 0.6667, 0.1722], ["Si", 0.8333, 0.0, 0.1722], ["Si", 0.6667, 0.1667, 0.1722], ["Si", 0.8333, 0.5, 0.1722], ["Si", 0.0, 0.8333, 0.1722], ["Si", 0.0, 0.3333, 0.1722], ["C", 1.0, 0.5, 0.1865], ["C", 0.1667, 0.8333, 0.1865], ["C", 0.0, 0.0, 0.1865], ["C", 0.1667, 0.3333, 0.1865], ["C", 0.3333, 0.6667, 0.1865], ["C", 0.3333, 0.1667, 0.1865], ["C", 0.5, 0.5, 0.1865], ["C", 0.6667, 0.8333, 0.1865], ["C", 0.5, 1.0, 0.1865], ["C", 0.6667, 0.3333, 0.1865], ["C", 0.8333, 0.6667, 0.1865], ["C", 0.8333, 0.1667, 0.1865], ["Si", 1.0, 0.5, 0.2296], ["Si", 0.1667, 0.8333, 0.2296], ["Si", 0.0, 0.0, 0.2296], ["Si", 0.1667, 0.3333, 0.2296], ["Si", 0.3333, 0.6667, 0.2296], ["Si", 0.3333, 0.1667, 0.2296], ["Si", 0.5, 0.5, 0.2296], ["Si", 0.6667, 0.8333, 0.2296], ["Si", 0.5, 1.0, 0.2296], ["Si", 0.6667, 0.3333, 0.2296], ["Si", 0.8333, 0.6667, 0.2296], ["Si", 0.8333, 0.1667, 0.2296], ["C", 0.1667, 0.6667, 0.244], ["C", 0.3333, 0.0, 0.244], ["C", 0.1667, 0.1667, 0.244], ["C", 0.3333, 0.5, 0.244], ["C", 0.5, 0.8333, 0.244], ["C", 0.5, 0.3333, 0.244], ["C", 0.6667, 0.6667, 0.244], ["C", 0.8333, 0.0, 0.244], ["C", 0.6667, 0.1667, 0.244], ["C", 0.8333, 0.5, 0.244], ["C", 0.0, 0.8333, 0.244], ["C", 0.0, 0.3333, 0.244], ["H", 0.1667, 0.6667, 0.2684], ["H", 0.3333, 0.0, 0.2684], ["H", 0.1667, 0.1667, 0.2684], ["H", 0.3333, 0.5, 0.2684], ["H", 0.5, 0.8333, 0.2684], ["H", 0.5, 0.3333, 0.2684], ["H", 0.6667, 0.6667, 0.2684], ["H", 0.8333, 0.0, 0.2684], ["H", 0.6667, 0.1667, 0.2684], ["H", 0.8333, 0.5, 0.2684], ["H", 0.0, 0.8333, 0.2684], ["H", 0.0, 0.3333, 0.2684], ["O", 0.8035, 0.5436, 0.8358], ["Sc", 0.85, 0.5049, 0.9355], ["Sc", 0.9271, 0.1798, 0.8134], ["O", 0.4997, 0.9905, 0.6638], ["Sc", 0.677, 0.0221, 0.9311], ["O", 0.0114, 0.504, 0.9623], ["O", 0.5145, 0.5214, 0.9619], ["Hf", 0.0759, 0.3856, 0.8701], ["O", 0.6711, 0.8314, 0.6636], ["O", 0.2815, 0.957, 0.7094], ["O", 0.8094, 0.7339, 0.7766], ["O", 0.6706, 0.1823, 0.7084], ["Hf", 0.5915, 0.2891, 0.8809], ["O", 0.0666, 0.0104, 0.8913], ["Sc", 0.2847, 0.8937, 0.8738], ["O", 0.4082, 0.0018, 0.7915], ["O", 0.4626, 0.5199, 0.7739], ["Sc", 0.2455, 0.7845, 0.8093], ["O", 0.3487, 0.332, 0.8331], ["O", 0.9673, 0.4785, 0.6625], ["O", 0.9422, 0.5104, 0.776], ["O", 0.83, 0.17, 0.9628], ["Sc", 0.5917, 0.001, 0.8106], ["Sc", 0.0071, 0.2867, 0.9355], ["O", 0.0372, 0.1838, 0.8527], ["O", 0.941, 0.3631, 0.8361], ["O", 0.4621, 0.8746, 0.7237], ["Hf", 0.5512, 0.4139, 0.749], ["O", 0.6546, 0.3291, 0.6631], ["O", 0.5147, 0.5286, 0.716], ["O", 0.4405, 0.2185, 0.7313], ["Hf", 0.9095, 0.6804, 0.8689], ["O", 0.1008, 0.0103, 0.7369], ["O", 0.1818, 0.323, 0.9023], ["O", 0.2902, 0.5925, 0.7227], ["Sc", 0.4725, 0.1429, 0.69], ["O", 0.4749, 0.5756, 0.9047], ["O", 0.6146, 0.2349, 0.8387], ["O", 0.9953, 0.4292, 0.9066], ["O", 0.1881, 0.2986, 0.7194], ["Hf", 0.7903, 0.3855, 0.8097], ["O", 0.1357, 0.8221, 0.7745], ["O", 0.3361, 0.0903, 0.8544], ["O", 0.288, 0.1725, 0.7801], ["O", 0.2904, 0.6486, 0.7852], ["O", 0.5091, 0.525, 0.6609], ["Hf", 0.4536, 0.7079, 0.8744], ["Hf", 0.8663, 0.973, 0.8778], ["O", 0.5334, 0.6563, 0.8333], ["Hf", 0.8166, 0.3851, 0.6965], ["O", 0.4183, 0.2724, 0.9034], ["Hf", 0.3387, 0.4924, 0.8108], ["Sc", 0.4266, 0.203, 0.8158], ["O", 0.6051, 0.3565, 0.7879], ["O", 0.1704, 0.3413, 0.6606], ["O", 0.1808, 0.3446, 0.963], ["Sc", 0.8437, 0.9067, 0.7467], ["Sc", 0.1134, 0.5054, 0.7503], ["O", 0.8884, 0.7784, 0.7162], ["Sc", 0.6511, 0.9826, 0.6985], ["Hf", 0.6863, 0.6774, 0.6906], ["O", 0.0159, 0.6907, 0.9106], ["Sc", 0.2764, 0.7616, 0.6976], ["O", 0.0792, 0.6557, 0.7234], ["Hf", 0.7225, 0.7851, 0.813], ["Hf", 0.9441, 0.675, 0.7526], ["O", 0.3391, 0.2007, 0.9628], ["Sc", 0.0434, 0.8858, 0.93], ["Sc", 0.1909, 0.6928, 0.9354], ["O", 0.8732, 0.8255, 0.8451], ["O", 0.8282, 0.6666, 0.96], ["O", 0.5115, 0.0098, 0.9618], ["O", 0.3342, 0.1632, 0.6624], ["O", 0.6687, 0.8504, 0.9607], ["O", 0.6572, 0.8042, 0.7223], ["O", 0.9737, 0.358, 0.7171], ["O", 0.1566, 0.8175, 0.6627], ["O", 0.013, 0.0242, 0.6642], ["Sc", 0.333, 0.481, 0.6904], ["O", 0.6762, 0.3442, 0.9605], ["O", 0.1359, 0.3532, 0.7864], ["Sc", 0.3542, 0.3872, 0.9324], ["O", 0.007, 0.0009, 0.9616], ["O", 0.8358, 0.1671, 0.6624], ["O", 0.2591, 0.5386, 0.8507], ["O", 0.5926, 0.1405, 0.9062], ["Sc", 0.4734, 0.7185, 0.7494], ["Sc", 0.6549, 0.6967, 0.9312], ["O", 0.7518, 0.4929, 0.727], ["O", 0.8265, 0.6657, 0.6614], ["O", 0.8324, 0.7843, 0.903], ["O", 0.7578, 0.1839, 0.7946], ["O", 0.7467, 0.4808, 0.895], ["O", 0.1131, 0.7582, 0.8475], ["O", 0.3264, 0.6701, 0.9625], ["O", 0.8682, 0.1224, 0.9067], ["O", 0.8671, 0.0622, 0.7182], ["O", 0.3138, 0.7399, 0.8976], ["Hf", 0.2916, 0.0117, 0.7537], ["O", 0.6393, 0.8651, 0.8964], ["Sc", 0.2277, 0.1891, 0.8723], ["Sc", 0.0807, 0.9145, 0.6922], ["Sc", 0.4274, 0.1126, 0.9367], ["O", 0.2644, 0.9561, 0.9156], ["O", 0.3269, 0.6531, 0.6636], ["O", 0.1527, 0.823, 0.9639], ["O", 0.7576, 0.9813, 0.835], ["Hf", 0.1364, 0.1943, 0.7598], ["Hf", 0.0049, 0.2146, 0.6916], ["O", 0.4209, 0.859, 0.8421], ["O", 0.9508, 0.0576, 0.781], ["O", 0.626, 0.8602, 0.7828]]}, "structure_after_r2scan": {"lattice_angstrom": [[9.228, 5.328, 0.0], [-9.228, 5.328, 0.0], [0.0, 0.0, 43.859]], "sites_fractional": [["Si", 0.9925, 0.4941, 0.6263], ["Si", 0.1623, 0.825, 0.6246], ["Si", 0.0017, 0.0005, 0.6261], ["Si", 0.1653, 0.332, 0.6234], ["Si", 0.3293, 0.6604, 0.6263], ["Si", 0.3328, 0.1668, 0.6253], ["Si", 0.499, 0.5006, 0.6235], ["Si", 0.666, 0.8315, 0.6243], ["Si", 0.4974, 0.9942, 0.6256], ["Si", 0.6632, 0.332, 0.6257], ["Si", 0.8323, 0.6668, 0.625], ["Si", 0.8314, 0.1643, 0.6247], ["C", 0.1633, 0.6597, 0.6111], ["C", 0.3312, 0.9965, 0.6116], ["C", 0.1657, 0.1652, 0.6107], ["C", 0.3314, 0.498, 0.6101], ["C", 0.4972, 0.8287, 0.6113], ["C", 0.4991, 0.3331, 0.6106], ["C", 0.6667, 0.6665, 0.61], ["C", 0.8336, 0.9988, 0.6112], ["C", 0.6643, 0.1643, 0.6115], ["C", 0.8299, 0.4988, 0.6111], ["C", 0.9993, 0.8334, 0.6111], ["C", 0.9971, 0.3307, 0.6107], ["Si", 0.166, 0.6649, 0.5679], ["Si", 0.333, 0.9993, 0.568], ["Si", 0.1663, 0.166, 0.5675], ["Si", 0.3328, 0.4999, 0.5673], ["Si", 0.499, 0.8322, 0.5678], ["Si", 0.5001, 0.3334, 0.5676], ["Si", 0.6669, 0.6666, 0.5672], ["Si", 0.8338, 0.9998, 0.5677], ["Si", 0.6662, 0.1663, 0.5679], ["Si", 0.8326, 0.4998, 0.5679], ["Si", 0.9998, 0.8337, 0.5677], ["Si", 0.9993, 0.333, 0.5675], ["C", 0.1667, 0.5, 0.5532], ["C", 0.3333, 0.8333, 0.5532], ["C", 0.1667, 1.0, 0.5532], ["C", 0.3333, 0.3333, 0.5532], ["C", 0.5, 0.6667, 0.5532], ["C", 0.5, 0.1667, 0.5532], ["C", 0.6667, 0.5, 0.5532], ["C", 0.8333, 0.8333, 0.5532], ["C", 0.6667, 1.0, 0.5532], ["C", 0.8333, 0.3333, 0.5532], ["C", 0.0, 0.6667, 0.5532], ["C", 0.0, 0.1667, 0.5532], ["Si", 0.1667, 0.5, 0.51], ["Si", 0.3333, 0.8333, 0.51], ["Si", 0.1667, 1.0, 0.51], ["Si", 0.3333, 0.3333, 0.51], ["Si", 0.5, 0.6667, 0.51], ["Si", 0.5, 0.1667, 0.51], ["Si", 0.6667, 0.5, 0.51], ["Si", 0.8333, 0.8333, 0.51], ["Si", 0.6667, 1.0, 0.51], ["Si", 0.8333, 0.3333, 0.51], ["Si", 0.0, 0.6667, 0.51], ["Si", 0.0, 0.1667, 0.51], ["C", 0.1667, 0.6667, 0.4956], ["C", 0.3333, 0.0, 0.4956], ["C", 0.1667, 0.1667, 0.4956], ["C", 0.3333, 0.5, 0.4956], ["C", 0.5, 0.8333, 0.4956], ["C", 0.5, 0.3333, 0.4956], ["C", 0.6667, 0.6667, 0.4956], ["C", 0.8333, 0.0, 0.4956], ["C", 0.6667, 0.1667, 0.4956], ["C", 0.8333, 0.5, 0.4956], ["C", 0.0, 0.8333, 0.4956], ["C", 0.0, 0.3333, 0.4956], ["Si", 0.1667, 0.6667, 0.4526], ["Si", 0.3333, 0.0, 0.4526], ["Si", 0.1667, 0.1667, 0.4526], ["Si", 0.3333, 0.5, 0.4526], ["Si", 0.5, 0.8333, 0.4526], ["Si", 0.5, 0.3333, 0.4526], ["Si", 0.6667, 0.6667, 0.4526], ["Si", 0.8333, 0.0, 0.4526], ["Si", 0.6667, 0.1667, 0.4526], ["Si", 0.8333, 0.5, 0.4526], ["Si", 0.0, 0.8333, 0.4526], ["Si", 0.0, 0.3333, 0.4526], ["C", 1.0, 0.5, 0.4384], ["C", 0.1667, 0.8333, 0.4384], ["C", 0.0, 0.0, 0.4384], ["C", 0.1667, 0.3333, 0.4384], ["C", 0.3333, 0.6667, 0.4384], ["C", 0.3333, 0.1667, 0.4384], ["C", 0.5, 0.5, 0.4384], ["C", 0.6667, 0.8333, 0.4384], ["C", 0.5, 1.0, 0.4384], ["C", 0.6667, 0.3333, 0.4384], ["C", 0.8333, 0.6667, 0.4384], ["C", 0.8333, 0.1667, 0.4384], ["Si", 1.0, 0.5, 0.3952], ["Si", 0.1667, 0.8333, 0.3952], ["Si", 0.0, 0.0, 0.3952], ["Si", 0.1667, 0.3333, 0.3952], ["Si", 0.3333, 0.6667, 0.3952], ["Si", 0.3333, 0.1667, 0.3952], ["Si", 0.5, 0.5, 0.3952], ["Si", 0.6667, 0.8333, 0.3952], ["Si", 0.5, 1.0, 0.3952], ["Si", 0.6667, 0.3333, 0.3952], ["Si", 0.8333, 0.6667, 0.3952], ["Si", 0.8333, 0.1667, 0.3952], ["C", 0.1667, 0.6667, 0.3808], ["C", 0.3333, 0.0, 0.3808], ["C", 0.1667, 0.1667, 0.3808], ["C", 0.3333, 0.5, 0.3808], ["C", 0.5, 0.8333, 0.3808], ["C", 0.5, 0.3333, 0.3808], ["C", 0.6667, 0.6667, 0.3808], ["C", 0.8333, 0.0, 0.3808], ["C", 0.6667, 0.1667, 0.3808], ["C", 0.8333, 0.5, 0.3808], ["C", 0.0, 0.8333, 0.3808], ["C", 0.0, 0.3333, 0.3808], ["H", 0.1667, 0.6667, 0.3564], ["H", 0.3333, 0.0, 0.3564], ["H", 0.1667, 0.1667, 0.3564], ["H", 0.3333, 0.5, 0.3564], ["H", 0.5, 0.8333, 0.3564], ["H", 0.5, 0.3333, 0.3564], ["H", 0.6667, 0.6667, 0.3564], ["H", 0.8333, 0.0, 0.3564], ["H", 0.6667, 0.1667, 0.3564], ["H", 0.8333, 0.5, 0.3564], ["H", 0.0, 0.8333, 0.3564], ["H", 0.0, 0.3333, 0.3564], ["Si", 0.0061, 0.5029, 0.0008], ["Si", 0.1644, 0.8323, 0.0013], ["Si", 0.0021, 0.0012, 0.9984], ["Si", 0.1725, 0.3361, 0.0002], ["Si", 0.3357, 0.6685, 1.0], ["Si", 0.3353, 0.172, 0.9994], ["Si", 0.5035, 0.5028, 0.9997], ["Si", 0.6682, 0.8361, 0.9991], ["Si", 0.5026, 0.0002, 0.9996], ["Si", 0.6681, 0.3336, 0.9992], ["Si", 0.8346, 0.6678, 0.9991], ["Si", 0.8326, 0.1664, 0.0003], ["C", 0.1696, 0.6685, 0.0153], ["C", 0.3349, 0.0024, 0.0129], ["C", 0.168, 0.1675, 0.0139], ["C", 0.3369, 0.5022, 0.0143], ["C", 0.5025, 0.835, 0.014], ["C", 0.5027, 0.3358, 0.0139], ["C", 0.6691, 0.6696, 0.0134], ["C", 0.8351, 0.001, 0.0136], ["C", 0.6672, 0.1674, 0.0142], ["C", 0.8359, 0.5013, 0.0135], ["C", 0.9989, 0.8343, 0.0143], ["C", 0.0024, 0.3335, 0.0136], ["Si", 0.1671, 0.6668, 0.0577], ["Si", 0.3338, 0.0007, 0.0569], ["Si", 0.1667, 0.1665, 0.0571], ["Si", 0.334, 0.5003, 0.0573], ["Si", 0.5006, 0.8336, 0.0572], ["Si", 0.5004, 0.3337, 0.0571], ["Si", 0.6671, 0.6674, 0.057], ["Si", 0.8336, 0.9998, 0.0569], ["Si", 0.6666, 0.1666, 0.0573], ["Si", 0.8337, 0.5003, 0.057], ["Si", 0.9991, 0.8333, 0.0572], ["Si", 0.0004, 0.3331, 0.0572], ["C", 0.1667, 0.5, 0.0716], ["C", 0.3333, 0.8333, 0.0716], ["C", 0.1667, 1.0, 0.0716], ["C", 0.3333, 0.3333, 0.0716], ["C", 0.5, 0.6667, 0.0716], ["C", 0.5, 0.1667, 0.0716], ["C", 0.6667, 0.5, 0.0716], ["C", 0.8333, 0.8333, 0.0716], ["C", 0.6667, 1.0, 0.0716], ["C", 0.8333, 0.3333, 0.0716], ["C", 0.0, 0.6667, 0.0716], ["C", 0.0, 0.1667, 0.0716], ["Si", 0.1667, 0.5, 0.1148], ["Si", 0.3333, 0.8333, 0.1148], ["Si", 0.1667, 1.0, 0.1148], ["Si", 0.3333, 0.3333, 0.1148], ["Si", 0.5, 0.6667, 0.1148], ["Si", 0.5, 0.1667, 0.1148], ["Si", 0.6667, 0.5, 0.1148], ["Si", 0.8333, 0.8333, 0.1148], ["Si", 0.6667, 1.0, 0.1148], ["Si", 0.8333, 0.3333, 0.1148], ["Si", 0.0, 0.6667, 0.1148], ["Si", 0.0, 0.1667, 0.1148], ["C", 0.1667, 0.6667, 0.1292], ["C", 0.3333, 0.0, 0.1292], ["C", 0.1667, 0.1667, 0.1292], ["C", 0.3333, 0.5, 0.1292], ["C", 0.5, 0.8333, 0.1292], ["C", 0.5, 0.3333, 0.1292], ["C", 0.6667, 0.6667, 0.1292], ["C", 0.8333, 0.0, 0.1292], ["C", 0.6667, 0.1667, 0.1292], ["C", 0.8333, 0.5, 0.1292], ["C", 0.0, 0.8333, 0.1292], ["C", 0.0, 0.3333, 0.1292], ["Si", 0.1667, 0.6667, 0.1722], ["Si", 0.3333, 0.0, 0.1722], ["Si", 0.1667, 0.1667, 0.1722], ["Si", 0.3333, 0.5, 0.1722], ["Si", 0.5, 0.8333, 0.1722], ["Si", 0.5, 0.3333, 0.1722], ["Si", 0.6667, 0.6667, 0.1722], ["Si", 0.8333, 0.0, 0.1722], ["Si", 0.6667, 0.1667, 0.1722], ["Si", 0.8333, 0.5, 0.1722], ["Si", 0.0, 0.8333, 0.1722], ["Si", 0.0, 0.3333, 0.1722], ["C", 1.0, 0.5, 0.1865], ["C", 0.1667, 0.8333, 0.1865], ["C", 0.0, 0.0, 0.1865], ["C", 0.1667, 0.3333, 0.1865], ["C", 0.3333, 0.6667, 0.1865], ["C", 0.3333, 0.1667, 0.1865], ["C", 0.5, 0.5, 0.1865], ["C", 0.6667, 0.8333, 0.1865], ["C", 0.5, 1.0, 0.1865], ["C", 0.6667, 0.3333, 0.1865], ["C", 0.8333, 0.6667, 0.1865], ["C", 0.8333, 0.1667, 0.1865], ["Si", 1.0, 0.5, 0.2296], ["Si", 0.1667, 0.8333, 0.2296], ["Si", 0.0, 0.0, 0.2296], ["Si", 0.1667, 0.3333, 0.2296], ["Si", 0.3333, 0.6667, 0.2296], ["Si", 0.3333, 0.1667, 0.2296], ["Si", 0.5, 0.5, 0.2296], ["Si", 0.6667, 0.8333, 0.2296], ["Si", 0.5, 1.0, 0.2296], ["Si", 0.6667, 0.3333, 0.2296], ["Si", 0.8333, 0.6667, 0.2296], ["Si", 0.8333, 0.1667, 0.2296], ["C", 0.1667, 0.6667, 0.244], ["C", 0.3333, 0.0, 0.244], ["C", 0.1667, 0.1667, 0.244], ["C", 0.3333, 0.5, 0.244], ["C", 0.5, 0.8333, 0.244], ["C", 0.5, 0.3333, 0.244], ["C", 0.6667, 0.6667, 0.244], ["C", 0.8333, 0.0, 0.244], ["C", 0.6667, 0.1667, 0.244], ["C", 0.8333, 0.5, 0.244], ["C", 0.0, 0.8333, 0.244], ["C", 0.0, 0.3333, 0.244], ["H", 0.1667, 0.6667, 0.2684], ["H", 0.3333, 0.0, 0.2684], ["H", 0.1667, 0.1667, 0.2684], ["H", 0.3333, 0.5, 0.2684], ["H", 0.5, 0.8333, 0.2684], ["H", 0.5, 0.3333, 0.2684], ["H", 0.6667, 0.6667, 0.2684], ["H", 0.8333, 0.0, 0.2684], ["H", 0.6667, 0.1667, 0.2684], ["H", 0.8333, 0.5, 0.2684], ["H", 0.0, 0.8333, 0.2684], ["H", 0.0, 0.3333, 0.2684], ["O", 0.7667, 0.4594, 0.846], ["Sc", 0.8446, 0.4908, 0.9391], ["Sc", 0.9172, 0.1439, 0.8128], ["O", 0.5004, 0.9863, 0.6635], ["Sc", 0.6738, 0.0059, 0.9313], ["O", 0.017, 0.508, 0.963], ["O", 0.5084, 0.5084, 0.962], ["Hf", 0.0619, 0.347, 0.8704], ["O", 0.6702, 0.8322, 0.6622], ["O", 0.2705, 0.9437, 0.7042], ["O", 0.7869, 0.6998, 0.778], ["O", 0.6619, 0.1642, 0.7083], ["Hf", 0.6099, 0.2869, 0.8787], ["O", 0.058, 0.973, 0.89], ["Sc", 0.2554, 0.8533, 0.8743], ["O", 0.3966, 0.9676, 0.793], ["O", 0.4496, 0.4881, 0.775], ["Sc", 0.2262, 0.7526, 0.81], ["O", 0.3348, 0.2943, 0.8328], ["O", 0.9664, 0.473, 0.663], ["O", 0.9326, 0.4847, 0.7771], ["O", 0.8278, 0.1612, 0.9625], ["Sc", 0.5742, 0.9822, 0.8148], ["Sc", 0.0055, 0.2519, 0.9351], ["O", 0.0243, 0.1457, 0.8525], ["O", 0.9314, 0.3256, 0.8353], ["O", 0.3879, 0.8471, 0.7363], ["Hf", 0.5445, 0.3903, 0.7497], ["O", 0.6565, 0.3254, 0.6635], ["O", 0.5108, 0.5083, 0.7163], ["O", 0.4324, 0.1928, 0.7328], ["Hf", 0.8904, 0.6417, 0.8718], ["O", 0.0889, 0.9649, 0.7351], ["O", 0.1745, 0.2871, 0.9023], ["O", 0.2656, 0.5654, 0.7237], ["Sc", 0.4595, 0.1318, 0.6895], ["O", 0.4649, 0.5493, 0.9048], ["O", 0.5935, 0.1774, 0.838], ["O", 0.9797, 0.388, 0.9066], ["O", 0.1804, 0.27, 0.7203], ["Hf", 0.7762, 0.3444, 0.8091], ["O", 0.1221, 0.7877, 0.775], ["O", 0.2976, 0.0358, 0.8508], ["O", 0.2666, 0.1209, 0.78], ["O", 0.2683, 0.6086, 0.787], ["O", 0.5016, 0.5197, 0.6607], ["Hf", 0.437, 0.6779, 0.8747], ["Hf", 0.8552, 0.9396, 0.8775], ["O", 0.5137, 0.6222, 0.8335], ["Hf", 0.8149, 0.3686, 0.6967], ["O", 0.4243, 0.2512, 0.8995], ["Hf", 0.3241, 0.4548, 0.8111], ["Sc", 0.4059, 0.1587, 0.8148], ["O", 0.5951, 0.3297, 0.7893], ["O", 0.1638, 0.3321, 0.6613], ["O", 0.1833, 0.3386, 0.9625], ["Sc", 0.7891, 0.8725, 0.7486], ["Sc", 0.0971, 0.4549, 0.7543], ["O", 0.8418, 0.7496, 0.7194], ["Sc", 0.6606, 0.986, 0.6936], ["Hf", 0.6669, 0.6706, 0.6898], ["O", 0.0137, 0.6738, 0.9108], ["Sc", 0.2471, 0.7375, 0.6971], ["O", 0.0497, 0.6575, 0.7183], ["Hf", 0.7005, 0.7532, 0.8136], ["Hf", 0.9265, 0.6515, 0.7534], ["O", 0.3431, 0.1896, 0.9615], ["Sc", 0.0315, 0.8669, 0.9313], ["Sc", 0.1931, 0.6895, 0.9372], ["O", 0.8389, 0.7698, 0.8465], ["O", 0.8301, 0.6622, 0.9609], ["O", 0.5122, 0.0039, 0.9617], ["O", 0.3412, 0.1754, 0.662], ["O", 0.6668, 0.8399, 0.9609], ["O", 0.6088, 0.7924, 0.7194], ["O", 0.9682, 0.3354, 0.7175], ["O", 0.143, 0.7969, 0.6612], ["O", 0.0099, 0.01, 0.6647], ["Sc", 0.3245, 0.4631, 0.692], ["O", 0.673, 0.3347, 0.9619], ["O", 0.1208, 0.311, 0.7851], ["Sc", 0.3519, 0.365, 0.9319], ["O", 0.0064, 0.9995, 0.9611], ["O", 0.8343, 0.1586, 0.6631], ["O", 0.245, 0.5005, 0.8517], ["O", 0.6102, 0.1417, 0.9061], ["Sc", 0.438, 0.7039, 0.7521], ["Sc", 0.6433, 0.6789, 0.9315], ["O", 0.7467, 0.4613, 0.7299], ["O", 0.8299, 0.6789, 0.6626], ["O", 0.8246, 0.7636, 0.905], ["O", 0.7486, 0.1523, 0.7939], ["O", 0.7325, 0.4729, 0.9013], ["O", 0.0846, 0.7103, 0.8475], ["O", 0.3316, 0.6711, 0.9632], ["O", 0.8642, 0.086, 0.9074], ["O", 0.8585, 0.035, 0.7176], ["O", 0.2963, 0.7056, 0.8978], ["Hf", 0.2866, 0.9654, 0.7509], ["O", 0.6251, 0.8374, 0.8966], ["Sc", 0.2204, 0.1546, 0.8711], ["Sc", 0.0422, 0.8591, 0.6923], ["Sc", 0.4336, 0.104, 0.9342], ["O", 0.2687, 0.9348, 0.9158], ["O", 0.3229, 0.6461, 0.6642], ["O", 0.148, 0.8188, 0.9644], ["O", 0.7457, 0.9494, 0.8354], ["Hf", 0.1196, 0.1398, 0.7582], ["Hf", 0.0057, 0.1889, 0.6915], ["O", 0.4025, 0.8243, 0.8433], ["O", 0.9315, 0.0165, 0.7803], ["O", 0.613, 0.8328, 0.7821]]}, "definitions": "The barrier for holes is the channel's valence edge less the insulator's, and that for electrons is the insulator's conduction edge less the channel's. By our own rule, the glass's valence edge passes over one filled level for every 20 anions, which in oxides usually puts it 0.2 to 0.7 eV under the highest, and with nitrogen can put it further. Its conduction edge passes over up to as many empty levels that are spread over fewer than ten atoms.", "run_times": ["r²SCAN and HSE06 on the channel's crystal (8 atoms): 8 s on 16 vCPUs (Intel Xeon).", "melt, quench and vibrations of the glass with PET-MAD, 6 runs (108 atoms): 1,511 to 1,806 s each on 4 vCPUs (AMD EPYC).", "r²SCAN relaxation of the glass in the DFT code, 6 runs (108 atoms): 99 to 429 s each on 16 vCPUs (AMD EPYC).", "levels of the glass in the DFT code, once with HSE06 and twice with dielectric-dependent PBE0, 6 runs (108 atoms): 391 to 631 s each on 16 vCPUs (AMD EPYC).", "melt and quench of the insulator on the channel with PET-MAD, 10 runs (280 atoms): 1,026 to 1,794 s each on 16 vCPUs (AMD EPYC, Intel Xeon).", "r²SCAN relaxation of the stack in the DFT code, 10 runs (376 atoms): 230 to 771 s each on 16 vCPUs (AMD EPYC, Intel Xeon)."]}